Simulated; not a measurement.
{"formula": "Y4Pd3Al", "space_group": "Pmm2", "property": "plasma frequency and Fermi velocity", "method": {"name": "r²SCAN", "program": "The DFT code and BoltzTraP2 26.3.1", "known_error": "In our tests on 28 metals, its plasma frequencies missed the measured ones by 13% in the median and were mostly too high, most of all in the magnets Fe and FeSn, at 1.7 and 2.6 times the measured."}, "notes": ["BoltzTraP2 interpolated the bands from 477 irreducible k-points. The sums over the Fermi surface are at 300 K, without spin–orbit coupling. The plasma frequency is Drude's, unscreened. All electrons are taken to have one mean free path λ, which isn't calculated. Correlations that make electrons heavier are left out."], "structure": {"cell": {"a": 3.796, "b": 4.49, "c": 10.798}, "sites": [["Y", "1a", 0, 0, 0], ["Y", "1b", 0, 0.5, 0.2936], ["Y", "1c", 0.5, 0, 0.5091], ["Y", "1d", 0.5, 0.5, 0.7773], ["Pd", "1a", 0, 0, 0.7251], ["Pd", "1b", 0, 0.5, 0.5605], ["Pd", "1c", 0.5, 0, 0.2194], ["Al", "1d", 0.5, 0.5, 0.0721]], "relaxed_in": "r²SCAN", "starting_structure": "a calculated one from the Alexandria database"}, "values": {"plasma_frequency_eV": 3.07, "rms_fermi_velocity_1e5_m_per_s": 3.62, "resistivity_times_mean_free_path_1e-16_ohm_m2": 20.9, "lowest_plasma_frequency_eV": 1.91, "highest_plasma_frequency_eV": 3.96, "resistivity_times_mean_free_path_along_best_axis_1e-16_ohm_m2": 12.2, "resistivity_times_mean_free_path_along_worst_axis_1e-16_ohm_m2": 52.6}, "ground_state": {"method": "r²SCAN", "program": "dft", "energy_above_hull_meV_per_atom": 25, "magnetic_order": "none"}, "notes_on_the_results": {"notes": ["The plasma frequency is 3.96 eV along a, 3.00 along b and 1.91 along c, with a root mean square of 3.07. On their own k-mesh, these sums have 0.63 states per eV and atom at the Fermi level.", "The resistivity times λ is 12.2 × 10⁻¹⁶ Ω m² along a, 23.2 along b and 52.6 along c, with a harmonic mean of 20.9."]}, "run_times": {"this_property": ["r²SCAN single point with band energies (8 atoms, 252 k-points, bands at 80 k-points): 43 s on 4 vCPUs (AMD EPYC).", "r²SCAN single point with band energies, 4 runs (8 atoms, 252 k-points): from 11 s (bands at 204 k-points) to 16 s (bands at 320 k-points) on 16 vCPUs (AMD EPYC), summing to 58 s.", "BoltzTraP2, band interpolation and Boltzmann transport, 3 runs (8 atoms, 7 bands): from 5 s (80 irreducible k-points) to 7 s (477 irreducible k-points) on 4 vCPUs (AMD EPYC), summing to 17 s.", "Together these used 19 vCPU-minutes."]}}